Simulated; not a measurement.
{"formula": "ScPdAgIn", "space_group": "F-43m", "property": "orbital make-up of the electronic states", "method": {"name": "r²SCAN, with Löwdin's projections of the states", "program": "our DFT code", "known_error": "In our tests on 61 crystals, our DFT code and VASP agreed within 0.05 eV on a centre and 1 point on a share nine times in ten, but another choice of orbitals often changes a share by 10 to 60% of itself, and typically moves a centre by 0.1 eV, or by 0.3 for an early metal's d and 0.7 for a metal's p."}, "notes": ["Our DFT code projects the states on free atoms' orbitals, made orthogonal by Löwdin's method, and our own script averages over energy, so counts and shares are approximate.", "A shell's centre is the mean energy of the middle 80% of its filled states, over all its element's atoms, and its marks are the means around their 10% and 90% points. Its count includes its share of the bonds, so a formally empty shell has one too.", "Energies are from the Fermi level, and states are counted down to −12 eV, or −17 for Sc 3d, In 5s and In 5p. A shell may have gaps between its marks, so its centre is a mean and needn't be a level. Weight in a distant band can pull a mark far out, and the centre too.", "Densities of states are of both spins, and are converged to about 5%, except beside narrow peaks and in dips. Those at the Fermi level are averaged over about 0.1 eV, so beside a steep edge they take in its tail.", "The rest of the states lies in shells that aren't named, such as most elements' outer s, or in no orbital, as between the atoms. Most metals' empty p shells aren't projected on, so their neighbours' counts and shares take in part of that weight.", "The d shell of Sc is wide enough to take in part of the neighbours' states, so its weight in the filled states and at the Fermi level can be too high.", "These states are calculated without spin–orbit coupling, which would split In 5p."], "structure": {"cell": {"a": 6.633}, "sites": [["Sc", "4a", 0, 0, 0], ["Pd", "4c", 0.25, 0.25, 0.25], ["Ag", "4d", 0.75, 0.75, 0.75], ["In", "4b", 0.5, 0.5, 0.5]], "relaxed_in": "r²SCAN", "starting_structure": "a calculated one from the Open Quantum Materials Database"}, "values": {"filled_shells": {"Sc 3d": {"electrons_per_atom": 1.8, "centre_eV": -2.2, "lower_mark_eV": -5.8, "upper_mark_eV": -0.2}, "Pd 4d": {"electrons_per_atom": 9.3, "centre_eV": -3.21, "lower_mark_eV": -4.3, "upper_mark_eV": -2.1}, "Ag 4d": {"electrons_per_atom": 9.7, "centre_eV": -5.55, "lower_mark_eV": -6.1, "upper_mark_eV": -4.5}, "In 5s": {"electrons_per_atom": 1.2, "centre_eV": -6.27, "lower_mark_eV": -8.0, "upper_mark_eV": -1.8}, "In 5p": {"electrons_per_atom": 2.7, "centre_eV": -2.79, "lower_mark_eV": -5.8, "upper_mark_eV": -0.5}}, "states_at_the_fermi_level_per_eV_per_atom": 0.52, "mean_states_per_eV_per_atom_in_ranges_from_the_fermi_level": {"−1.5 to 0 eV": 0.49, "−0.3 to 0 eV": 0.48, "0 to 0.3 eV": 0.53, "0 to 1.5 eV": 0.4}, "shares_at_the_fermi_level_percent": {"Sc 3d": 47, "In 5p": 26, "Pd 4d": 12, "Ag 4d": 4, "In 5s": 2, "the rest": 10}, "states_at_the_fermi_level_per_eV_per_atom_of_its_element": {"Sc 3d": 0.97, "Pd 4d": 0.24, "Ag 4d": 0.079, "In 5s": 0.032, "In 5p": 0.53}}, "ground_state": {"method": "r²SCAN", "program": "our DFT code", "energy_above_hull_meV_per_atom": 15, "magnetic_order": "none"}, "notes_on_the_results": {"notes": ["Within 1.5 eV of the Fermi level the density of states, per eV and atom and averaged over about 0.1 eV, is highest (0.57) at +1.45 eV. Within 1.5 eV of the Fermi level it is lowest (0.24) at +0.90 eV."]}, "run_times": {"this_property": ["Our DFT code, r²SCAN single point with density of states (4 atoms, 9×9×9 k-mesh, 17×17×17 k-mesh for the density of states): 20 s on 4 vCPUs (AMD EPYC)."]}}